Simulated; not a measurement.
{"formula": "AgPF6", "space_group": "R-3", "property": "electric field gradients and quadrupole couplings", "method": {"name": "r²SCAN", "program": "dft", "known_error": "In our tests on 74 crystals, 83 quadrupole couplings of various elements lay typically 10% from the measured ones, and within 25% four times in five, though small ones can be far off."}, "notes": ["The gradients are for atoms at rest. Vzz is the tensor's principal value of largest size.", "The remaining notes are on the crystal's structure and ground state.", "r²SCAN puts Cu's and Ag's filled d levels too high, so such a compound's gap is typically 1 to 2 eV too narrow, and can close."], "caution": "The crystal's structure or ground state is in some doubt; see the notes after the results.", "values": {"sites": {"Ag": {"Vzz_1e21_V_per_m2": 0.49, "asymmetry": 0.0, "Vzz_axis": "along c"}, "P": {"Vzz_1e21_V_per_m2": -0.031, "asymmetry": 0.0}, "F": {"Vzz_1e21_V_per_m2": 19.2, "asymmetry": 0.11}}}, "structure": {"cell": {"a": 5.048, "c": 13.961}, "sites": [["Ag", "3a", 0, 0, 0], ["P", "3b", 0, 0, 0.5], ["F", "18f", 0.0516, 0.2838, 0.4332]], "relaxed_in": "r²SCAN", "starting_structure": "a calculated one from the Alexandria database"}, "ground_state": {"method": "r²SCAN", "program": "dft", "energy_above_hull_meV_per_atom": 0, "magnetic_order": "none"}, "notes_on_the_results": {"notes": ["By Löwdin's projections, Ag's d orbitals hold 9.99 electrons, and dxy + dx²−y² − (dxz + dyz)/2 − dz² is 0.00, with z along the axis of Vzz. These counts move charge from anions to cations, so they compare only between sites with like neighbours, and to about 0.03 electron. A positive imbalance makes Vzz more positive, but uneven p orbitals, which aren't counted, often outweigh it.", "The remaining notes are on the crystal's structure and ground state.", "Learned potentials relaxed some other structures of this formula and put them higher, and DFT didn't calculate them, so one may still be lower."]}, "run_times": {"this_property": ["r²SCAN single point with electric field gradients (8 atoms, 432 k-points): 9 s on 4 vCPUs (AMD EPYC).", "r²SCAN single point (8 atoms, 432 k-points): 12 s on 4 vCPUs (AMD EPYC).", "Together these used 84 vCPU-seconds."]}}